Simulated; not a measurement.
{"formula": "Ba2HgS3", "space_group": "Pnma", "property": "surface energy and band edges", "of": {"face": "(0 0 1)", "terminations": ["Ba, with S at 0.13 Å beneath it as cut", "Hg, with S at 0.64 Å beneath it as cut"]}, "method": {"name": "r²SCAN+rVV10 on a slab, with HSE06 for the band edges that are marked so", "program": "dft", "known_error": "In our tests on ten faces, ionisation energies were on average 0.4 eV off in HSE06 and 0.8 in r²SCAN, and up to 1.1 and 1.7 too low (MgO), and seven faces' affinities 0.3 and 0.4 eV off on average, and up to 0.9 and 1.2; the surface energy is untested."}, "notes": ["The band edges are the crystal's own, and leave out the face's states in the gap, which either side may hold.", "The cut breaks 10.3 Ba–S (3.18 to 3.31 Å) and 2.6 Hg–S (2.57 Å) bonds per nm², for the two new faces together.", "The slab's two sides differ, so its energy and stress are their means, and any pair of numbers is in the order of the terminations.", "The slab is bare and stoichiometric. A learned potential (PET-OMat) chose its cut and starting positions, from which r²SCAN+rVV10 relaxed it, with its middle held. A reconstruction may have been missed.", "The values leave out spin–orbit coupling.", "The remaining notes are on the crystal's structure and ground state.", "The gap in r²SCAN+rVV10 is typically 20 to 30% too narrow, by our tests."], "structure": {"cell": {"a": 8.92, "b": 4.35, "c": 17.266}, "sites": [["Ba", "4c", 0.076, 0.25, 0.2149], ["Ba", "4c", 0.2411, 0.25, 0.9602], ["Hg", "4c", 0.1242, 0.25, 0.6329], ["S", "4c", 0.015, 0.25, 0.404], ["S", "4c", 0.189, 0.25, 0.7778], ["S", "4c", 0.3845, 0.25, 0.5717]], "relaxed_in": "r²SCAN+rVV10", "starting_structure": "a calculated one from the Materials Project", "slab": {"atoms": 48, "thickness_A": 34.5, "surface_cell": {"a": 4.35, "b": 8.92, "gamma": 90.0}}}, "values": {"mean_surface_energy_J_per_m2": 0.55, "ionisation_energy_eV": [4.43, 5.76], "electron_affinity_eV": [2.65, 3.98], "ionisation_energy_hse06_eV": [4.75, 6.06], "electron_affinity_hse06_eV": [2.39, 3.69], "filled_surface_states_above_valence_top_eV": 0.15, "mean_tensile_surface_stress_averaged_over_directions_N_per_m": 0.5, "outer_atoms_move_out_from_slab_middle_A": [{"Ba": -0.31}, {"Hg": -0.45}]}, "ground_state": {"method": "r²SCAN+rVV10", "program": "dft", "energy_above_hull_meV_per_atom": 0, "magnetic_order": "none"}, "run_times": {"this_property": ["The learned potential PET-OMat, first guess at the structure, which DFT may not use (24 atoms): 10 s on 4 vCPUs (AMD EPYC).", "The learned potential PET-OMat, screening and relaxations of candidate slabs, 3 runs (at most 128 atoms): from 1.9 min (1 face) to 8.0 min (14 faces) on 16 vCPUs (AMD EPYC), summing to 12 min.", "r²SCAN+rVV10 single point, 16 runs: from 12 s (24 atoms, 40 k-points) to 1.9 min (72 atoms, 10 k-points, cell with vacuum) on 16 vCPUs (Intel Xeon), summing to 10 min.", "r²SCAN+rVV10 single point, 3 runs (24 atoms): from 30 s to 51 s (both of those: 30 k-points) on 4 vCPUs (Intel Xeon), summing to 1.9 min.", "r²SCAN+rVV10 relaxation in a fixed cell, 10 runs (cell with vacuum): from 29 s (24 atoms, 8 k-points, 6 steps) to 2.0 min (48 atoms, 8 k-points, 5 steps) on 16 vCPUs (Intel Xeon), summing to 10 min.", "r²SCAN+rVV10 single point with band energies, 5 runs (cell with vacuum): from 99 s (72 atoms, 10 k-points, bands at 15 k-points) to 6.7 min (72 atoms, 10 k-points, bands at 21 k-points) on 16 vCPUs (Intel Xeon), summing to 17 min.", "r²SCAN+rVV10 single point with band energies, 2 runs (24 atoms, bands at 1 k-point): 16 s (18 k-points) and 51 s (24 k-points) on 4 vCPUs (Intel Xeon).", "HSE06 single point (24 atoms, 18 k-points): 25 s on 32 vCPUs (Intel Xeon).", "HSE06 single point, 5 runs (cell with vacuum): from 1.8 min (24 atoms, 6 k-points) to 3.0 min (48 atoms, 3 k-points) on 16 vCPUs (Intel Xeon), summing to 11 min.", "Together these used 17 vCPU-hours.", "These runs were for 5 cuts of its faces together."]}}